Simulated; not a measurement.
{"material": "amorphous Al₅₇Si₄₃ oxide", "nominal_atomic_percent": {"Al": 20.99, "O": 63.17, "Si": 15.84}, "how_its_cells_were_made": "The learned potential PET-MAD-S 1.6 cooled 6 melts of about 101 atoms (starting temperature 3700 to 4400 K) at 82 to 97 K/ps, with its pressure corrected to DFT's, to 45% of their starting temperature, and then to 300 K in a few ps. VASP, in r²SCAN+rVV10 without spin, then relaxed each glass's atoms and volume at 0 K. Springs kept the hot anions from pairing. So fast a quench leaves more disorder than a real glass has, and the composition may really crystallise or unmix.", "cell": "Number 2 of 6. One cell's values scatter about the glass's.", "atoms_in_the_cell": {"Al": 20, "O": 62, "Si": 16}, "structure": {"method": "A learned potential's quench, last relaxed in r²SCAN+rVV10 by our DFT code.", "cubic_cell_side_angstrom": 10.688, "positions_angstrom": {"Al": [[5.55, 1.58, 1.94], [4.2, 5.29, 4.29], [9.2, 8.79, 1.62], [2.56, 9.25, 8.2], [7.24, 0.51, 0.47], [0.09, 5.12, 4.59], [10.58, 1.72, 0.48], [2.67, 2.86, 8.6], [7.64, 8.29, 10.04], [7.44, 4.99, 3.62], [6.02, 5.88, 6.24], [3.67, 0.42, 10.45], [1.25, 4.92, 10.34], [10.36, 1.09, 3.31], [5.7, 10.07, 8.61], [1.66, 1.11, 5.98], [9.45, 7.26, 4.37], [1.33, 7.93, 10.48], [1.81, 7.55, 3.26], [8.47, 1.23, 8.91]], "O": [[9.27, 10.36, 2.92], [0.52, 3.49, 0.6], [8.91, 1.33, 10.64], [9.75, 5.23, 1.78], [3.28, 1.16, 5.41], [3.96, 3.79, 7.96], [0.46, 6.8, 4.08], [3.05, 6.93, 4.34], [8.77, 7.85, 2.96], [4.03, 5.25, 2.58], [0.54, 6.45, 10.18], [6.05, 5.5, 4.56], [2.26, 7.09, 1.6], [9.76, 2.45, 2.29], [0.53, 4.76, 6.21], [9.42, 7.79, 6.03], [5.21, 0.43, 0.62], [5.85, 8.49, 9.6], [5.74, 1.96, 5.36], [1.53, 10.63, 7.37], [4.3, 6.13, 6.19], [7.26, 3.27, 3.61], [0.43, 1.18, 4.81], [6.73, 2.39, 0.77], [8.0, 9.56, 0.53], [6.91, 0.49, 2.43], [0.66, 1.06, 9.73], [0.93, 9.17, 9.12], [9.7, 3.38, 7.91], [8.18, 1.12, 4.7], [1.36, 4.15, 8.77], [0.77, 4.12, 3.36], [7.93, 3.28, 6.15], [9.58, 0.23, 8.03], [4.88, 8.49, 5.2], [1.69, 9.3, 3.16], [3.97, 10.27, 8.83], [8.52, 7.19, 0.4], [4.83, 6.29, 8.73], [5.62, 4.2, 10.02], [3.04, 7.98, 9.57], [7.57, 2.9, 8.81], [2.78, 8.29, 6.78], [7.19, 9.43, 4.53], [8.18, 4.6, 10.52], [8.97, 5.49, 4.45], [4.7, 6.9, 0.64], [6.23, 9.89, 7.0], [3.79, 3.74, 4.92], [6.96, 0.36, 9.32], [6.93, 7.42, 6.41], [6.37, 4.71, 7.52], [2.6, 10.01, 0.66], [0.25, 8.92, 1.03], [8.37, 8.1, 8.51], [1.52, 2.47, 7.17], [8.59, 5.63, 7.46], [3.17, 1.96, 9.94], [2.9, 5.01, 0.17], [7.17, 5.56, 2.03], [0.71, 0.73, 1.83], [4.39, 1.93, 3.1]], "Si": [[6.31, 8.92, 5.77], [1.42, 9.95, 1.72], [0.51, 3.76, 7.42], [7.02, 3.5, 10.32], [5.07, 4.69, 8.59], [7.23, 2.43, 4.97], [0.38, 10.66, 8.59], [10.55, 3.86, 2.08], [8.39, 5.71, 1.03], [3.49, 5.98, 1.3], [8.5, 7.24, 7.19], [4.55, 7.43, 9.83], [7.83, 10.63, 3.65], [4.24, 2.22, 4.69], [8.16, 4.02, 7.57], [3.66, 7.56, 5.72]]}}, "density": {"method": "The volume that VASP's r²SCAN+rVV10 gave after the learned potential's quench.", "known_error": "It was 4% from the measured density (root mean square) in 45 oxide glasses and dense films.", "g_per_cm3": 2.69}, "thermal_conductivity": {"method": "Calculated by the harmonic theory of Allen and Feldman, in r²SCAN+rVV10 without spin, by our plane-wave PAW DFT code. That relaxed the cell's atoms again at its volume, to 0.003 eV/Å, and found its force constants by perturbation theory, at 500 eV and Γ. They were interpolated to 4×4×4 wavevectors, with the long-ranged forces of the Born charges. A mode's diffusivity sums its couplings to the others by the heat flux, and we gave that sum's delta function a Gaussian's standard deviation of 1.5 meV, which is four spacings of the lower half of the modes. The modes have Bose–Einstein statistics, and the structure is frozen at every temperature. Anharmonicity, the long free paths of sound waves, any electrons' heat and a film's interfaces are left out.", "known_error": "It usually reads low, and it failed its check on films. For about 55 bulk oxide glasses at room temperature, it gave a median 0.8 of the measured value, and 0.65 to 1.1 for eight in ten. About a quarter of those were measured as diffusivities, which we multiplied by our own heat capacities. For 19 oxide and nitride films the median was 0.8 too, but that range was 0.5 to 1.6, and it predicted the changes between one laboratory's films no better than assuming none. In–Zn and In–Ga–Zn oxides read 0.45 to 0.75, and no oxide of Hf or Zr could be checked. Other temperatures are nearly unchecked, and the cold values can be much lower still, as Si₃N₄'s was at 100 K.", "at_300_k_w_per_m_k": 1.08, "along_x_y_and_z_at_300_k_w_per_m_k": [1.07, 0.972, 1.18], "by_temperature_w_per_m_k": {"100 K": 0.486, "150 K": 0.71, "200 K": 0.871, "250 K": 0.988, "300 K": 1.08, "400 K": 1.19, "500 K": 1.26, "600 K": 1.31}}, "dielectric_response": {"method": "Perturbation theory in r²SCAN+rVV10 by our DFT code, on a shifted 2×2×2 mesh, with the ions' part from the harmonic modes at Γ. One soft mode can dominate that part in a cell.", "known_error": "These weren't themselves checked against measurements. In 356 oxide cells both constants were a median 2% above those of a method in VASP, whose static constant erred by about 25% against measured oxides. That one was 1.6 to 1.8 times too high for five of nine films with much La or Zr, and only 0.4 to 0.6 of the four highest measured constants, those of Nb₂O₅, SrTa₂O₆, LaLuO₃ and a bismuth borate.", "electronic_dielectric_constant": 2.49, "static_dielectric_constant": 5.95, "mean_born_charges_e": {"Al": 2.73, "O": -1.7, "Si": 3.17}}, "run_times": ["r²SCAN+rVV10 relaxation, perturbation theory with a field and Allen–Feldman sums in our DFT code (98 atoms): 359 s on 16 vCPUs (AMD EPYC)."]}